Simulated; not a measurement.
{"formula": "BaMg3Ga", "space_group": "P2_1/m", "property": "relaxed structure and formation energy", "method": {"name": "r²SCAN", "program": "dft", "known_error": "On alloys and other crystals with few anions or none in our tests, it missed measured formation enthalpies by 0.05 eV per atom and volumes by 1.5% on average. Its competing phases and elements may have used one too. Put on one zero, their energies agreed within 0.13 meV per atom in nine of ten, but about one magnetic run in fifty ended in another state."}, "notes": ["A learned potential took the relaxation's first steps, and DFT finished it. No distortion of lower symmetry was looked for, except any that an order of spins or orbitals brings, so the crystal may be unstable against one.", "The hull is built from a list of measured and predicted phases of these elements, in the same method. Most of those were relaxed by a learned potential and then loosely by DFT, which in a few left the potential's cell as it was.", "The states at the Fermi level are averaged over about 0.1 eV.", "A label such as Mg1 counts that element's sites, in the structure's order.", "The formation energy is relative to bcc Ba, hcp Mg and α-Ga.", "Our list of phases has no other structure of this formula, so none was compared."], "structure": {"cell": {"a": 7.881, "b": 4.654, "c": 7.986, "beta": 108.69}, "sites": [["Ba", "2e", 0.1937, 0.25, 0.1676], ["Mg", "2e", 0.0977, 0.25, 0.6336], ["Mg", "2e", 0.6463, 0.25, 0.109], ["Mg", "2e", 0.6559, 0.25, 0.4787], ["Ga", "2e", 0.4718, 0.25, 0.7364]], "relaxed_in": "r²SCAN", "before_relaxation": {"source": "a calculated one from the Alexandria database", "space_group": "P2_1/m", "cell": {"a": 7.901, "b": 4.647, "c": 8.073, "beta": 108.35}, "sites": [["Ba", "2e", 0.194, 0.25, 0.171], ["Mg", "2e", 0.0957, 0.25, 0.6376], ["Mg", "2e", 0.6476, 0.25, 0.1065], ["Mg", "2e", 0.6569, 0.25, 0.4788], ["Ga", "2e", 0.4713, 0.25, 0.736]]}}, "values": {"formation_energy_eV_per_atom": -0.201, "energy_above_hull_meV_per_atom": 40, "cohesive_energy_eV_per_atom": 2.2, "band_gap_eV": 0.0, "states_at_fermi_level_per_eV_per_atom": 0.54, "unenhanced_sommerfeld_coefficient_mJ_per_K2_per_mol_of_atoms": 1.27, "density_g_per_cm3": 3.35, "volume_Å3_per_atom": 27.75, "magnetic_order": "none", "dimensions_of_bonding": 3, "is_polar": false, "nearest_neighbours_Å": {"Mg–Ga": 2.8, "Ba–Ga": 3.41}, "neighbours": {"Ba": "2 Ga at 3.41 Å, 11 Mg at 3.56 to 4.19 Å and 2 Ba at 4.08 Å", "Mg1": "1 Ga at 2.80 Å, 7 Mg at 3.20 to 3.33 Å and 4 Ba (2 at 3.94, 1 at 4.03 and 1 at 4.09 Å)", "Mg2": "3 Ga (1 at 2.85 and 2 at 2.92 Å), 5 Mg (1 at 2.93, 2 at 3.32 and 2 at 3.34 Å) and 4 Ba (2 at 3.70, 1 at 3.74 and 1 at 4.19 Å)", "Mg3": "3 Ga (1 at 2.87 and 2 at 2.88 Å), 6 Mg (1 at 2.93 and 5 at 3.30 to 3.48 Å) and 3 Ba (2 at 3.56 and 1 at 3.69 Å) [distorted cuboctahedron]", "Ga": "7 Mg at 2.80 to 2.92 Å and 2 Ba at 3.41 Å"}, "lowest_mixture_of_other_formulas": [{"formula": "BaMgGa", "space_group": "P4/nmm", "share_of_atoms": 0.391, "formation_energy_eV_per_atom": -0.372, "structure_is_from": "OQMD"}, {"formula": "Ba2Mg17", "space_group": "R-3m", "share_of_atoms": 0.33, "formation_energy_eV_per_atom": -0.068, "structure_is_from": "the Materials Project"}, {"formula": "BaMg5Ga2", "space_group": "Immm", "share_of_atoms": 0.278, "formation_energy_eV_per_atom": -0.261, "structure_is_from": "OQMD"}], "energy_above_that_mixture_meV_per_atom": 40}, "notes_on_the_results": {"notes": ["The relaxed crystal is itself among the listed phases, one from Alexandria.", "The relaxation ended with a net 0.10 μB in its cell of 10 atoms, which counts as only a trace, so the final run had no spin."]}, "run_times": {"relaxation_and_ground_state": ["The learned potential PET-MAD, first guess at the structure, which DFT may not use (10 atoms): 14 s on 4 vCPUs (AMD EPYC).", "r²SCAN single point, 2 runs (10 atoms): 11 s (120 k-points, light settings) and 25 s (32 k-points, spin-polarised) on 4 vCPUs (AMD EPYC).", "r²SCAN single point, 2 runs (10 atoms): 11 s (336 k-points) and 11 s (120 k-points, spin-polarised, light settings) on 16 vCPUs (AMD EPYC).", "r²SCAN relaxation, 2 runs (10 atoms, 128 k-points, spin-polarised, 5 steps): 35 to 51 s each on 16 vCPUs (AMD EPYC).", "r²SCAN single point with band energies (10 atoms, 168 k-points, bands at 236 k-points): 18 s on 16 vCPUs (AMD EPYC).", "Together these used 37 vCPU-minutes."]}}